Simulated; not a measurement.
{"formula": "LiHgPd2F8", "space_group": "C2/m", "property": "electric field gradients and quadrupole couplings", "method": {"name": "r²SCAN", "program": "dft", "known_error": "These runs use the DFT code's usual PAW data, as the ground state did."}, "notes": ["The gradients are for atoms at rest. Vzz is the tensor's principal value of largest size. A coupling is the size of eQVzz/h, for the isotope's tabulated quadrupole moment Q (Stone, IAEA, INDC(NDS)-0833, 2021). A site's number counts its element's sites in the structure's order.", "Spin–orbit coupling is left out, which can move the gradients at and beside Hg. In our tests it moved some heavy elements' by next to nothing, and Bi's in Bi₂Se₃ by over half.", "We haven't compared a gradient at Hg with measurement, so the known error doesn't cover it.", "The gradients are those of the magnetic state, whose order, uneven filling of the orbitals or slight distortion can give a site a gradient or an asymmetry that the structure's symmetry forbids. Where it makes a site's atoms differ, the largest is given. An NQR line leaves out the hyperfine field of that order, which would split it.", "The remaining notes are on the crystal's structure and ground state.", "r²SCAN can choose the wrong magnetic order, or give one to a crystal that really has none."], "caution": "The crystal's structure or ground state is in some doubt; see the notes after the results.", "values": {"sites": {"Li": {"Vzz_1e21_V_per_m2": -0.055, "asymmetry": 0.47, "isotope": "7Li", "quadrupole_coupling_size_MHz": 0.053, "highest_NQR_line_MHz": 0.028}, "Hg": {"Vzz_1e21_V_per_m2": 16.0, "asymmetry": 0.41, "Vzz_axis": "along b", "isotope": "201Hg", "quadrupole_coupling_size_MHz": 149, "highest_NQR_line_MHz": 76.7}, "Pd": {"Vzz_1e21_V_per_m2": null}, "F1": {"Vzz_1e21_V_per_m2": 15.8, "asymmetry": 0.58}, "F2": {"Vzz_1e21_V_per_m2": 13.4, "asymmetry": 0.69}, "F3": {"Vzz_1e21_V_per_m2": 14.7, "asymmetry": 0.59}}}, "structure": {"cell": {"a": 6.908, "b": 6.549, "c": 7.109, "beta": 94.3}, "sites": [["Li", "2a", 0, 0, 0], ["Hg", "2c", 0, 0, 0.5], ["Pd", "4i", 0.4899, 0, 0.2347], ["F", "4i", 0.2973, 0, 0.0184], ["F", "4i", 0.3269, 0, 0.5346], ["F", "8j", 0.0071, 0.1998, 0.7702]], "relaxed_in": "r²SCAN", "starting_structure": "a calculated one from the Alexandria database"}, "ground_state": {"method": "r²SCAN", "program": "dft", "energy_above_hull_meV_per_atom": 60, "magnetic_order": "antiferromagnetic", "kind_of_order_is_decided_in_this_method": false}, "notes_on_the_results": {"notes": ["In 10²¹ V/m², Vzz comes out as −19.3 (asymmetry 0.13) at Pd. That isn't given as a value, since it's what is left of large parts that cancel, on which our codes have disagreed.", "The remaining notes are on the crystal's structure and ground state.", "The magnetic order is undecided, since the lowest states are too close to rank with confidence.", "The gap depends on the order: in r²SCAN and on the same k-points, another state, with a net moment of 1.0 μB per formula unit, has a gap that is 0.07 eV narrower.", "Without a U, the gap in r²SCAN of a compound with moments on an open d shell can be several times too narrow."]}, "run_times": {"this_property": ["r²SCAN single point with electric field gradients (24 atoms, 128 k-points, spin-polarised): 28 s on 16 vCPUs (Intel Xeon)."]}}